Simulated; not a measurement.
{"formula": "Y3RuGa", "space_group": "Fmmm", "property": "electric field gradients and quadrupole couplings", "method": {"name": "r²SCAN", "program": "dft", "known_error": "In our tests on 74 crystals, 83 quadrupole couplings of various elements lay typically 10% from the measured ones, and within 25% four times in five, though small ones can be far off."}, "notes": ["The gradients are for atoms at rest. Vzz is the tensor's principal value of largest size. A coupling is the size of eQVzz/h, for the isotope's tabulated quadrupole moment Q (Stone, IAEA, INDC(NDS)-0833, 2021). A site's number counts its element's sites in the structure's order."], "caution": "Some of these results are doubtful; see the notes after them.", "structure": {"cell": {"a": 6.437, "b": 9.391, "c": 15.757}, "sites": [["Y", "8i", 0, 0, 0.1957], ["Y", "16m", 0, 0.186, 0.3944], ["Ru", "8f", 0.25, 0.25, 0.25], ["Ga", "8g", 0.1912, 0, 0]], "relaxed_in": "r²SCAN", "starting_structure": "a calculated one from the Alexandria database"}, "values": {"sites": {"Y1": {"Vzz_1e21_V_per_m2": 2.77, "asymmetry": 0.33}, "Y2": {"Vzz_1e21_V_per_m2": 6.82, "asymmetry": 0.11}, "Ru": {"Vzz_1e21_V_per_m2": -11.4, "asymmetry": 0.27, "isotope": "101Ru", "quadrupole_coupling_size_MHz": 126, "highest_NQR_line_MHz": 37.4}, "Ga": {"Vzz_1e21_V_per_m2": 3.65, "asymmetry": 0.87, "Vzz_axis": "along b", "isotope": "69Ga", "quadrupole_coupling_size_MHz": 15.1, "highest_NQR_line_MHz": 8.44}}}, "ground_state": {"method": "r²SCAN", "program": "dft", "energy_above_hull_meV_per_atom": 46, "magnetic_order": "none"}, "notes_on_the_results": {"notes": ["By Löwdin's projections, Ga's p orbital along the axis of Vzz holds 0.85 electrons, and the two across it 0.87 each on average. These counts move charge from anions to cations, so they compare only between sites with like neighbours, and to about 0.03 electron. In our tests an imbalance of under 0.2 electron followed the gradient poorly.", "At Y1, Y2 and Ru, a coarser mesh of k-points may change the gradient by up to a quarter, or by 0.04 × 10²¹ V/m² where it is small.", "Where the asymmetry is near 1, Vzz's sign and axis say little."]}, "run_times": {"this_property": ["r²SCAN single point with electric field gradients, 2 runs (10 atoms): 15 s (768 k-points) and 19 s (2,025 k-points) on 16 vCPUs (AMD EPYC).", "r²SCAN single point (10 atoms, 384 k-points): 40 s on 4 vCPUs (AMD EPYC).", "Together these used 12 vCPU-minutes."]}}